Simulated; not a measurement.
{"formula": "Y2Ni4GeP3", "space_group": "P-4m2", "property": "electric field gradients and quadrupole couplings", "method": {"name": "r²SCAN", "program": "our DFT code", "known_error": "In our tests on 74 crystals, 83 quadrupole couplings of various elements lay typically 10% from the measured ones, and within 25% four times in five, though small ones can be far off."}, "notes": ["The gradients are for atoms at rest. Vzz is the tensor's principal value of largest size. A coupling is the size of eQVzz/h, for the isotope's tabulated quadrupole moment Q (Stone, IAEA, INDC(NDS)-0833, 2021). A site's number counts its element's sites in the structure's order."], "caution": "Some of these results are doubtful; see the notes after them.", "structure": {"cell": {"a": 3.925, "c": 9.386}, "sites": [["Y", "2g", 0, 0.5, 0.2438], ["Ni", "1a", 0, 0, 0], ["Ni", "1b", 0.5, 0.5, 0], ["Ni", "2g", 0, 0.5, 0.631], ["Ge", "1c", 0.5, 0.5, 0.5], ["P", "1d", 0, 0, 0.5], ["P", "2g", 0, 0.5, 0.8703]], "relaxed_in": "r²SCAN", "starting_structure": "a calculated one from the Alexandria database"}, "values": {"sites": {"Y": {"Vzz_1e21_V_per_m2": 2.33, "asymmetry": 0.9}, "Ni1": {"Vzz_1e21_V_per_m2": 0.29, "asymmetry": 0.0, "isotope": "61Ni", "quadrupole_coupling_size_MHz": 1.12, "highest_NQR_line_MHz": 0.562}, "Ni2": {"Vzz_1e21_V_per_m2": -0.16, "asymmetry": 0.0, "isotope": "61Ni", "quadrupole_coupling_size_MHz": 0.642, "highest_NQR_line_MHz": 0.321}, "Ni3": {"Vzz_1e21_V_per_m2": 1.47, "asymmetry": 0.76, "isotope": "61Ni", "quadrupole_coupling_size_MHz": 5.77, "highest_NQR_line_MHz": 3.15}, "Ge": {"Vzz_1e21_V_per_m2": -13.5, "asymmetry": 0.0, "Vzz_axis": "along c", "isotope": "73Ge", "quadrupole_coupling_size_MHz": 63.9, "highest_NQR_line_MHz": 10.7}, "P1": {"Vzz_1e21_V_per_m2": -4.61, "asymmetry": 0.0}, "P2": {"Vzz_1e21_V_per_m2": -0.19, "asymmetry": 0.23}}}, "ground_state": {"method": "r²SCAN", "program": "our DFT code", "energy_above_hull_meV_per_atom": 41, "magnetic_order": "none"}, "notes_on_the_results": {"notes": ["By Löwdin's projections, Ge's p orbital along the axis of Vzz holds 1.20 electrons, and the two across it 0.90 each on average. These counts move charge from anions to cations, so they compare only between sites with like neighbours, and to about 0.03 electron. In our tests such counts followed large changes of a gradient, but not always those of about 10%.", "The gradient at Ni1, Ni2 and Ni3 is less sure than the known error says. In our repeats of gradients over 0.3 × 10²¹ V/m² that passed our other checks, our DFT code's and VASP's sizes differed by over a quarter at 17 of 48 sites of Ni and 12 of 44 of Ir, against 4% of all others.", "At Y, Ni1, Ni2, Ni3, P1 and P2, a coarser mesh of k-points may change the gradient by up to a quarter, or by 0.04 × 10²¹ V/m² where it is small.", "Where the asymmetry is near 1, Vzz's sign and axis say little."]}, "run_times": {"this_property": ["Our DFT code, r²SCAN single point with electric field gradients (10 atoms, 2,700 k-points): 29 s on 16 vCPUs (AMD EPYC).", "Our DFT code, r²SCAN single point with electric field gradients (10 atoms, 1,280 k-points): 61 s on 4 vCPUs (AMD EPYC).", "Our DFT code, r²SCAN single point (10 atoms, 600 k-points): 48 s on 4 vCPUs (Intel Xeon).", "Together these used 15 vCPU-minutes."]}}